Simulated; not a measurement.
{"formula": "Sc6TiSe8", "space_group": "Fm-3m", "property": "magnetic ground state among collinear orders", "method": {"name": "r²SCAN", "program": "dft", "known_error": "On metals with no moment on V to Ni or in an f shell in our tests, it told rightly whether a magnet has a net moment or is an antiferromagnet in 4 of 7, gave moments to 7 of 18 that have no magnetic order, and made weak magnets' moments several times too large. Its competing phases and elements may have used any of our builds. Put on one zero, their energies agreed within 0.13 meV per atom in nine of ten, but about one magnetic run in fifty ended in another state."}, "notes": ["The moments are spins alone, and a site's is that within a sphere whose radius is about 0.4 of its atom's shortest bond.", "Without a U, r²SCAN can turn an insulating sulfide or selenide with moments into a metal, as r²SCAN did GaV₄S₈ in our tests, though most such metals had no gap in HSE06 either.", "r²SCAN can give a metal moments that are too large, or that the real one lacks, and can choose the wrong order."], "caution": "Some of these results are doubtful; see the notes after them.", "values": {"magnetic_order": "antiferromagnetic", "kind_of_order_is_decided_in_this_method": true, "net_moment_μB_per_formula_unit": 0.0, "site_moments_μB": {"Ti": [1.34, -1.34]}, "list_of_orders": [{"order": "the ground state's order (spins opposed in 2/3 of the Ti–Ti pairs at 7.66 Å)", "energy_meV_per_magnetic_atom": -27}, {"order": "spins opposed in half of the Ti–Ti pairs at 7.66 Å", "energy_meV_per_magnetic_atom": -11.9}, {"order": "parallel spins", "energy_meV_per_magnetic_atom": 0}, {"order": "no moments", "energy_meV_per_magnetic_atom": 330}]}, "structure": {"cell": {"a": 10.839}, "sites": [["Sc", "24d", 0, 0.25, 0.25], ["Ti", "4a", 0, 0, 0], ["Se", "8c", 0.25, 0.25, 0.25], ["Se", "24e", 0.2497, 0, 0]], "relaxed_in": "r²SCAN", "starting_structure": "a calculated one from the Alexandria database"}, "ground_state": {"method": "r²SCAN", "program": "dft", "energy_above_hull_meV_per_atom": 31}, "notes_on_the_results": {"notes": ["By their coarse meshes of k-points, the list's energies can be several meV off.", "Spins are opposed in 2/3 of the Ti–Ti pairs at 7.66 Å and in none at 10.84 Å. The spins form alternating (100) layers, 5.4 Å apart. With its spins parallel, the net moment is 1.93 μB per formula unit, which counts the spin outside the spheres too.", "This is the lowest state found from eight collinear starts. The list's distances and energies, per Ti, are from rougher runs with fewer k-points, on the structure relaxed from parallel spins. With the full k-points, and relaxed only where that promised a gain, this state lies 24 meV per Ti below parallel spins. Relaxing this order promised next to no gain, so its structure is the one to which the parallel start relaxed."]}}